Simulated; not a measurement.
{"formula": "KCoF3", "space_group": "Pm-3m", "property": "the electronic and static permittivities, Born charges and optical vibrations at Γ", "method": {"name": "the dielectric response, starting from the crystal as relaxed in r²SCAN+U (U = 2.3 eV on Co)", "program": "our DFT code", "run_in": "PBEsol+U", "as_run": ["Perturbation theory here doesn't take r²SCAN+U with spin, so the crystal was relaxed again in PBEsol+U, with a U of 3.32 eV on Co. Its cell is then 0.5% smaller, with the space group Imma, and its gap on the k-mesh is 3.26 eV."], "by_quantity": ["birefringence: PBEsol+U, of the electrons alone, at long wavelengths, on the crystal relaxed again in that, with a U of 3.32 eV on Co; in size", "electronic permittivity, static permittivity: PBEsol+U, on the crystal relaxed again in that, with a U of 3.32 eV on Co", "refractive index: PBEsol+U, of the electrons alone, at long wavelengths, on the crystal relaxed again in that, with a U of 3.32 eV on Co"], "in_general": "Perturbation theory gives the electronic permittivity and Born charges, without dispersion corrections. Where it can't take the ground state's functional, the crystal is relaxed in another. Harmonic vibrations give the ions' part. Against measurements, r²SCAN's electronic permittivity was typically 5% off (HSE06's 2%), at worst 31% high or 66% low, and the top frequency 3%. Across 120 crystals, r²SCAN's static permittivity was typically 4% off below 20, and 21% above. Our DFT code gives the electrons' response and force constants. A repeat uses VASP. Our own scripts take slopes where VASP gives only forces or Berry phases, impose symmetry and sum rules, find the modes, and apply Gonze and Lee's formulas.", "caveats": ["In our tests on other crystals, without a U, PBEsol's electronic permittivity was typically 10% above measurement, and more at narrow gaps."]}, "notes": ["Our DFT code calculated the response to a field and the vibrations at Γ by perturbation theory in PBEsol+U, for the relaxed crystal, in its magnetic order."], "values": {"electronic_permittivity": 2.56, "static_permittivity": 8.3, "refractive_index": 1.599, "birefringence": 0.002, "lowest_optical_vibration_at_Γ_in_cm⁻¹": 35, "highest_vibration_at_Γ_without_the_longitudinal_shift_in_cm⁻¹": 524, "highest_vibration_at_Γ_with_the_longitudinal_shift_in_cm⁻¹": 524}, "structure": {"cell": {"a": 4.064}, "sites": [["K", "1a", 0, 0, 0], ["Co", "1b", 0.5, 0.5, 0.5], ["F", "3c", 0, 0.5, 0.5]], "relaxed_in": "r²SCAN+U (U = 2.3 eV on Co)", "starting_structure": "a measured one from the Crystallography Open Database"}, "notes_on_the_results": {"notes": ["Perturbation theory here doesn't take r²SCAN+U with spin, so the crystal was relaxed again in PBEsol+U, with a U of 3.32 eV on Co. Its cell is then 0.5% smaller, with the space group Imma, and its gap on the k-mesh is 3.26 eV. In our tests on other crystals, without a U, PBEsol's electronic permittivity was typically 10% above measurement, and more at narrow gaps.", "Electronic permittivity ε∞, with the ions held: 2.56 along a, 2.55 along b and 2.56 along c, with a mean of 2.56. Well below the gap and above the vibrations, the mean gives a refractive index of 1.599, and the birefringence is 0.002.", "Born charges in e, as means over directions, with their range over an element's sites: K +1.21, Co +2.27, F −1.16.", "Static permittivity, with the ions free and the cell held: 8.07 along a, 8.30 along b and 8.62 along c, with a mean of 8.33. Of the 5.77 that the ions add to the mean, 1.08 comes from the vibration at 119 cm⁻¹ (kinetic energy 74% K and 16% F), 1.04 from that at 118 cm⁻¹ (75% K, 15% F and 11% Co) and 1.03 from that at 116 cm⁻¹ (75% K, 14% F and 11% Co). The polar vibrations' mean frequency, weighted by what each adds and taken over inverse squares, is 145 cm⁻¹.", "Optical vibrations at Γ, without the longitudinal shift, run from 35 to 524 cm⁻¹, and number 27. The lowest one's kinetic energy is 100% F, and the highest one's 100% F. With the field that a long polar wave brings, the polar vibrations reach 512 cm⁻¹ at most, so the highest frequency is still the 524 of one that isn't polar."]}, "run_times": {"this_calculation": ["Our DFT code, PBEsol+U single point, 8 runs (10 atoms, spin-polarised): from 4 s (48 k-points, light settings) to 69 s (4×4×4 k-mesh) on 4 vCPUs (AMD EPYC), summing to 2.1 min.", "Our DFT code, PBEsol+U search for the lowest filling of the orbitals, 3 runs (10 atoms, 16 k-points, spin-polarised, light settings): 3 to 39 s each on 4 vCPUs (AMD EPYC), summing to 59 s.", "Our DFT code, PBEsol+U relaxation (10 atoms, 4×4×4 k-mesh, spin-polarised, 7 steps): 65 s on 4 vCPUs (AMD EPYC).", "Our DFT code, PBEsol+U relaxation, 2 runs (10 atoms, spin-polarised): 16 s (4×4×4 k-mesh, 6 steps) and 31 s (300 k-points, 2 steps) on 16 vCPUs (AMD EPYC).", "Our DFT code, PBEsol+U single point with band energies, 2 runs (10 atoms, 300 k-points, spin-polarised): 8 s (bands at 78 k-points) and 9 s (bands at 136 k-points) on 16 vCPUs (AMD EPYC).", "Our DFT code, PBEsol+U single point with band energies (10 atoms, 300 k-points, bands at 11 k-points, spin-polarised): 21 s on 4 vCPUs (AMD EPYC).", "Our DFT code, PBEsol+U DFPT Γ-point phonons, permittivity and Born charges with their ground state (10 atoms, 4×4×4 k-mesh, spin-polarised): 64 s on 16 vCPUs (AMD EPYC).", "Together these used 52 vCPU-minutes."]}}